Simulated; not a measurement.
{"formula": "NbVRh2", "space_group": "P4/mmm", "property": "plasma frequency and Fermi velocity", "method": {"name": "r²SCAN", "program": "The DFT code and BoltzTraP2 26.3.1", "known_error": "In our tests on 28 metals, its plasma frequencies missed the measured ones by 13% in the median and were mostly too high, most of all in the magnets Fe and FeSn, at 1.7 and 2.6 times the measured."}, "notes": ["BoltzTraP2 interpolated the bands from 7293 irreducible k-points. The sums over the Fermi surface are at 300 K, without spin–orbit coupling, averaged over magnetic domains. The plasma frequency is Drude's, unscreened. All electrons are taken to have one mean free path λ, which isn't calculated. Correlations that make electrons heavier are left out.", "These are the figures of the magnetic order that is given, and can change much with that order.", "The remaining notes are on the crystal's structure and ground state.", "r²SCAN can give a metal moments that are too large, or that the real one lacks, and can choose the wrong order."], "caution": "The crystal's structure or ground state is in some doubt; see the notes after the results.", "values": {"plasma_frequency_eV": 4.62, "rms_fermi_velocity_1e5_m_per_s": 4.64, "resistivity_times_mean_free_path_1e-16_ohm_m2": 12.1, "lowest_plasma_frequency_eV": 3.2, "highest_plasma_frequency_eV": 5.19, "resistivity_times_mean_free_path_along_best_axis_1e-16_ohm_m2": 9.74, "resistivity_times_mean_free_path_along_worst_axis_1e-16_ohm_m2": 23.5}, "structure": {"cell": {"a": 2.822, "c": 7.334}, "sites": [["Nb", "1a", 0, 0, 0], ["V", "1b", 0, 0, 0.5], ["Rh", "2h", 0.5, 0.5, 0.2741]], "relaxed_in": "r²SCAN", "starting_structure": "a calculated one from the Alexandria database"}, "ground_state": {"method": "r²SCAN", "program": "dft", "energy_above_hull_meV_per_atom": 11, "magnetic_order": "antiferromagnetic"}, "notes_on_the_results": {"notes": ["The plasma frequency is 5.19 eV in the ab plane and 3.20 along c, with a root mean square of 4.62. On their own k-mesh, these sums have 0.55 states per eV and atom at the Fermi level.", "The resistivity times λ is 9.74 × 10⁻¹⁶ Ω m² in the ab plane and 23.5 along c, with a harmonic mean of 12.1.", "The remaining notes are on the crystal's structure and ground state.", "In its magnetic order, a distortion shifts atoms by up to 0.05 Å, which is averaged out in the structure that is given."]}, "run_times": {"this_property": ["r²SCAN single point with band energies, 44 runs (16 atoms, 864 k-points, spin-polarised): from 54 s (bands at 304 k-points) to 2.2 min (bands at 320 k-points) on 16 vCPUs (AMD EPYC), summing to 66 min.", "BoltzTraP2, band interpolation and Boltzmann transport, 5 runs (16 atoms, 34 bands): from 7 s (72 irreducible k-points) to 65 s (2,736 irreducible k-points) on 4 vCPUs (AMD EPYC), summing to 1.8 min.", "BoltzTraP2, band interpolation and Boltzmann transport (16 atoms, 34 bands, 7,293 irreducible k-points): 3.1 min on 32 vCPUs (AMD EPYC).", "Together these used 19 vCPU-hours."]}}